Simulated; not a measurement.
{"formula": "LaRu4B4", "space_group": "P4_2/n", "property": "plasma frequency and Fermi velocity", "method": {"name": "r²SCAN", "program": "The DFT code and BoltzTraP2 26.3.1", "known_error": "In our tests on 28 metals, its plasma frequencies missed the measured ones by 13% in the median and were mostly too high, most of all in the magnets Fe and FeSn, at 1.7 and 2.6 times the measured."}, "notes": ["BoltzTraP2 interpolated the bands from 131 irreducible k-points. The sums over the Fermi surface are at 300 K, without spin–orbit coupling. The plasma frequency is Drude's, unscreened. All electrons are taken to have one mean free path λ, which isn't calculated. Correlations that make electrons heavier are left out."], "caution": "The crystal's structure or ground state is in some doubt; see the notes after the results.", "structure": {"origin_choice": 2, "cell": {"a": 7.563, "c": 3.988}, "sites": [["La", "2a", 0.25, 0.25, 0.25], ["Ru", "8g", 0.1063, 0.6427, 0.1424], ["B", "8g", 0.0375, 0.9157, 0.142]], "relaxed_in": "r²SCAN", "starting_structure": "a measured one from the Crystallography Open Database"}, "values": {"plasma_frequency_eV": 2.23, "rms_fermi_velocity_1e5_m_per_s": 1.78, "resistivity_times_mean_free_path_1e-16_ohm_m2": 18.9, "lowest_plasma_frequency_eV": 2.06, "highest_plasma_frequency_eV": 2.55, "resistivity_times_mean_free_path_along_best_axis_1e-16_ohm_m2": 14.5, "resistivity_times_mean_free_path_along_worst_axis_1e-16_ohm_m2": 22.3}, "ground_state": {"method": "r²SCAN", "program": "dft", "energy_above_hull_meV_per_atom": 10, "magnetic_order": "none"}, "notes_on_the_results": {"notes": ["The plasma frequency is 2.06 eV in the ab plane and 2.55 along c, with a root mean square of 2.23.", "The resistivity times λ is 22.3 × 10⁻¹⁶ Ω m² in the ab plane and 14.5 along c, with a harmonic mean of 18.9.", "The remaining notes are on the crystal's structure and ground state.", "Learned potentials relaxed some other structures of this formula and put them higher, and DFT didn't calculate them, so one may still be lower."]}, "run_times": {"this_property": ["r²SCAN single point with band energies, 3 runs (18 atoms, 192 k-points): from 11 s (bands at 50 k-points) to 33 s (bands at 320 k-points) on 16 vCPUs (AMD EPYC), summing to 60 s.", "BoltzTraP2, band interpolation and Boltzmann transport, 2 runs (18 atoms): 3 s (7 bands, 50 irreducible k-points) and 3 s (8 bands, 131 irreducible k-points) on 4 vCPUs (AMD EPYC).", "Together these used 16 vCPU-minutes."]}}